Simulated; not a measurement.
{"formula": "Ag2InAlSe4", "space_group": "I-4", "property": "shifts of the vibrations at Γ with pressure", "method": {"name": "harmonic modes at Γ, from force constants by displacements in r²SCAN+rVV10, in cells with 2% less and more volume, with the shape and atoms relaxed", "program": "The DFT code, with our own scripts for the modes and their slopes", "known_error": "In our tests on 14 insulators without moments, half of 62 measured slopes, all under 10 cm⁻¹ per GPa, were met within 0.4, and nine in ten within 1.1."}, "notes": ["A Grüneisen parameter is −d ln ν/d ln V, and a slope is that times the frequency over the bulk modulus, both at zero pressure and 0 K.", "Under 50 cm⁻¹ neither a Grüneisen parameter nor a slope counts as a value, since a small error in the forces can change them much.", "In our tests, two codes' Grüneisen parameters differed by up to 0.15 for lines above 170 cm⁻¹, and mostly by up to 0.4 for those from 90 to 150, and none under 90 was compared. For a line near 90 cm⁻¹ that pressure softens fast, they were −5.9 and −4.4.", "Polar modes are taken at their transverse frequencies.", "The remaining notes are on the crystal's structure and ground state.", "r²SCAN+rVV10 puts Cu's and Ag's filled d levels too high, so such a compound's gap is typically 0.6 to 1.1 eV too narrow, and can close."], "structure": {"cell": {"a": 6.051, "c": 11.316}, "sites": [["Ag", "2a", 0, 0, 0], ["Ag", "2c", 0, 0.5, 0.25], ["In", "2b", 0, 0, 0.5], ["Al", "2d", 0, 0.5, 0.75], ["Se", "8g", 0.2292, 0.2652, 0.632]], "relaxed_in": "r²SCAN+rVV10", "starting_structure": "a calculated one from the Materials Project"}, "values": {"highest_mode_slope_cm-1_per_GPa": 8.2, "highest_mode_gruneisen_parameter": 1.35, "least_gruneisen_parameter_of_modes_from_50_cm-1": -0.1, "modes": [{"frequency_cm-1": 20, "symmetry": "E", "allowed_in": "Raman and infrared", "gruneisen_parameter": null, "slope_cm-1_per_GPa": null, "kinetic_energy_and_motion": "Ag 64%, Se 30%"}, {"frequency_cm-1": 49, "symmetry": "B", "allowed_in": "Raman and infrared", "gruneisen_parameter": null, "slope_cm-1_per_GPa": null, "kinetic_energy_and_motion": "Ag 46%, In 31%, Se 22%"}, {"frequency_cm-1": 54, "symmetry": "B", "allowed_in": "Raman and infrared", "gruneisen_parameter": 0.1, "slope_cm-1_per_GPa": 0.1, "kinetic_energy_and_motion": "Ag 80%, Se 16%"}, {"frequency_cm-1": 74, "symmetry": "E", "allowed_in": "Raman and infrared", "gruneisen_parameter": -0.1, "slope_cm-1_per_GPa": -0.1, "kinetic_energy_and_motion": "Ag 34%, In 30%, Se 30%"}, {"frequency_cm-1": 128, "symmetry": "E", "allowed_in": "Raman and infrared", "gruneisen_parameter": 2.0, "slope_cm-1_per_GPa": 4.4, "kinetic_energy_and_motion": "Se 41%, Ag 41%"}, {"frequency_cm-1": 143, "symmetry": "B", "allowed_in": "Raman and infrared", "gruneisen_parameter": 1.8, "slope_cm-1_per_GPa": 4.5, "kinetic_energy_and_motion": "Se 53%, Ag 27%, In 18%"}, {"frequency_cm-1": 152, "symmetry": "A", "allowed_in": "Raman", "gruneisen_parameter": 1.6, "slope_cm-1_per_GPa": 4.3, "kinetic_energy_and_motion": "Se 100%"}, {"frequency_cm-1": 157, "symmetry": "B", "allowed_in": "Raman and infrared", "gruneisen_parameter": 1.1, "slope_cm-1_per_GPa": 3.1, "kinetic_energy_and_motion": "Se 77%"}, {"frequency_cm-1": 158, "symmetry": "E", "allowed_in": "Raman and infrared", "gruneisen_parameter": 2.3, "slope_cm-1_per_GPa": 6.3, "kinetic_energy_and_motion": "Se 70%, Ag 28%"}, {"frequency_cm-1": 171, "symmetry": "A", "allowed_in": "Raman", "gruneisen_parameter": 1.47, "slope_cm-1_per_GPa": 4.3, "kinetic_energy_and_motion": "Se 100%"}, {"frequency_cm-1": 206, "symmetry": "A", "allowed_in": "Raman", "gruneisen_parameter": 1.14, "slope_cm-1_per_GPa": 4.1, "kinetic_energy_and_motion": "Se 100%"}, {"frequency_cm-1": 211, "symmetry": "E", "allowed_in": "Raman and infrared", "gruneisen_parameter": 1.4, "slope_cm-1_per_GPa": 5.1, "kinetic_energy_and_motion": "Se 63%, In 36%"}, {"frequency_cm-1": 215, "symmetry": "B", "allowed_in": "Raman and infrared", "gruneisen_parameter": 1.43, "slope_cm-1_per_GPa": 5.3, "kinetic_energy_and_motion": "Se 67%, In 32%"}, {"frequency_cm-1": 340, "symmetry": "B", "allowed_in": "Raman and infrared", "gruneisen_parameter": 1.16, "slope_cm-1_per_GPa": 6.8, "kinetic_energy_and_motion": "Al 82%, Se 18%; stretches Al–Se"}, {"frequency_cm-1": 353, "symmetry": "E", "allowed_in": "Raman and infrared", "gruneisen_parameter": 1.35, "slope_cm-1_per_GPa": 8.2, "kinetic_energy_and_motion": "Al 82%, Se 18%; stretches Al–Se"}], "bulk_modulus_GPa": 58, "percent_change_of_axes_for_1_percent_of_volume": {"a": 0.28, "c": 0.44}}, "ground_state": {"method": "r²SCAN+rVV10", "program": "dft", "energy_above_hull_meV_per_atom": 1, "magnetic_order": "none"}, "notes_on_the_results": {"notes": ["A separate calculation of its harmonic spectrum, by frozen waves, found no imaginary mode at its own wavevectors."]}, "run_times": {"this_property": ["r²SCAN+rVV10 relaxation in a fixed cell, 7 runs (8 atoms, 200 k-points): from 6 s to 21 s (both of those: 3 steps) on 16 vCPUs, summing to 85 s.", "r²SCAN+rVV10 finite-difference Γ-point phonons with their ground state, 4 runs (8 atoms): from 51 s (5×5×5 k-mesh) to 6.9 min (432 k-points) on 16 vCPUs, summing to 16 min.", "Together these used 4.7 vCPU-hours."]}}